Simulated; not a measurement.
{"formula": "ScCrS3", "space_group": "R-3", "property": "band gap and magnetic moments under pressure", "method": {"name": "r²SCAN, from cells of slightly less and more volume with the shape and atoms relaxed, at 0 K", "program": "dft", "known_error": "In our tests of r²SCAN on nine mostly stiff crystals without moments, the gap's dE/d ln V was on average 1.0 eV from the measured one and its dE/dP 7 meV per GPa, though a soft crystal's error per GPa can be many times that, and those tests say nothing of a magnet's slopes."}, "notes": ["The remaining notes are on the crystal's structure and ground state.", "r²SCAN can choose the wrong magnetic order, or give one to a crystal that really has none."], "caution": "Some of these results are doubtful; see the notes after them.", "structure": {"cell": {"a": 6.248, "c": 16.925}, "sites": [["Sc", "6c", 0, 0, 0.1516], ["Cr", "6c", 0, 0, 0.3406], ["S", "18f", 0.0159, 0.3644, 0.921]], "relaxed_in": "r²SCAN", "starting_structure": "a calculated one from the Alexandria database"}, "values": {"gap_slope_with_pressure_meV_per_GPa": -12.4, "gap_slope_with_log_volume_eV": 1.16, "least_direct_gap_slope_with_log_volume_eV": 0.39, "log_moment_slope_with_log_volume": 0.36, "hydrostatic_bulk_modulus_GPa": 93.7}, "ground_state": {"method": "r²SCAN", "program": "dft", "energy_above_hull_meV_per_atom": 61, "band_gap_eV": 1.17, "magnetic_order": "ferromagnetic", "kind_of_order_is_decided_in_this_method": false}, "notes_on_the_results": {"notes": ["With 2% less and more volume (steps of 0.02 in ln V), and the shape and atoms relaxed, in the same magnetic order, the pressure changes by +1.95 and −1.80 GPa, which is a bulk modulus of 93.7 GPa. Each 1% of volume changes a by 0.33% and c by 0.34%.", "The r²SCAN gap changes by −25 meV when squeezed and by +21 meV when stretched, so dE/d ln V is 1.16 eV and dE/dP is −12.4 meV per GPa.", "The least direct gap changes by −9 meV when squeezed and by +6 meV when stretched, so its dE/d ln V is 0.39 eV and its dE/dP is −4.2 meV per GPa.", "The integral of the spin density's size, which is 0.69 μB per atom, changes by −0.70% when squeezed and by +0.74% when stretched, so d ln m/d ln V is 0.36. The net moment doesn't change.", "A slope of under 1 eV in the volume is within the method's error, so even its sign is unsure.", "The remaining notes are on the crystal's structure and ground state.", "The magnetic order is undecided, since the lowest states are too close to rank with confidence.", "The gap depends on the order: in r²SCAN and on the same k-points, another state, with opposed spins and no net moment, has a gap that is 0.22 eV wider.", "Without a U, the gap in r²SCAN of a compound with moments on an open d shell can be several times too narrow."]}, "run_times": {"this_property": ["r²SCAN relaxation in a fixed cell, 5 runs (10 atoms, 6×6×6 k-mesh, spin-polarised): from 11 s (2 steps) to 15 s (4 steps) on 16 vCPUs (AMD EPYC), summing to 65 s.", "r²SCAN single point with band energies, 3 runs (10 atoms, 6×6×6 k-mesh, bands at 37 k-points, spin-polarised): 10 to 11 s each on 16 vCPUs (AMD EPYC), summing to 31 s.", "Together these used 26 vCPU-minutes."]}}